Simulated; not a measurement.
{"material": "amorphous SiO₂/largely crystalline HfO₂ with an oxide layer of 50% Mg and 50% Ti", "family": "dipole layers between amorphous silica and largely crystalline hafnia", "design": {"dopant": "Mg", "codopant": "Ti", "share": 50}, "added_cations_1e14_per_cm2": {"Mg": 3.63, "Ti": 3.63}, "method": "Learned potentials made this structure. NEP89 quenched the two films, and PET-MAD relaxed them, and then, with every mass set to 25 u, melted the middle of the stack at 5000 K, held it at 3200 K for 4.5 ps, cooled it to 1400 K in 9 ps and then to 100 K, and relaxed it. r²SCAN at 500 eV (PAW, Γ point, dipole correction) then relaxed it for up to 12 steps, towards 0.12 eV/Å. Atoms tagged 0 stayed where the potentials put them, and those tagged 2 moved as one body. The undoped stacks' and crystalline oxides' values were calculated beforehand in the DFT code, with the same PAW files. A threshold shift is the vacuum step of a blank, which is the same stack with a layer of HfO₂, less this stack's.", "check_against_measurements": "This method missed its check: for six elements, differences between mean shifts were 0.32 V off, where 0.25 was allowed and predicting no change gives 0.44. That supports a large change's direction, and not its size. The other quantities are unchecked. Measured with Ti alone, in other stacks: about +0.25 V for 1 nm of its oxide (Maeng et al., Applied Physics Letters 96, 082905, 2010).", "limits": "There is no silicon channel, gate metal or fixed charge, and the layer was put at the interface by hand. The potentials have no explicit long-range electrostatics. PET-MAD's energies favour large dipoles more than r²SCAN's do, so it probably exaggerates differences between layers. The slab's free faces can set its gap. The melt's height is fixed by an assumed volume for each oxide, which the added thickness mostly repeats.", "note": "This is one small glass. Its step scatters from glass to glass by 0.6 to 1.2 V, depending on the layer, so only the mean of many is a prediction. A state's shares are as the DFT code divides it among the atoms, and another division would give other shares.", "zero_of_the_shifts": "The blank only adds HfO₂ to HfO₂, which should shift nothing, yet its vacuum step lies 0.26 ± 0.05 V from that of the stack with no layer, for an unknown cause. So the zero of these shifts is unsure by about that much, and those from the blank were mostly more negative than the measured ones. This layer's mean shift is negative from the blank and positive from the stack with no layer, so the calculation doesn't show which way it moves a threshold.", "threshold_shift_of_all_cells_V": {"mean": -0.203, "standard_error": 0.084, "cells": 128, "mean_from_the_stack_with_no_layer": 0.062}, "r2SCAN": {"vacuum_step_hafnia_less_silica_eV": -0.973, "slab_gap_eV": 3.121, "highest_filled_state_shares": {"Si": 0.0, "O": 0.95, "Hf": 0.05, "Mg": 0.0, "Ti": 0.0}, "lowest_empty_state_shares": {"Si": 0.01, "O": 0.22, "Hf": 0.05, "Mg": 0.0, "Ti": 0.72}, "threshold_shift_V": -0.822, "largest_force_left_eV_per_angstrom": 0.044, "dopants": {"Mg": {"effective_coordination_number": 5.02, "oxygen_bond_angstrom": 2.084, "share_of_its_oxygens_on_Si": 0.1, "share_of_its_oxygens_on_Hf": 0.95}, "Ti": {"effective_coordination_number": 4.35, "oxygen_bond_angstrom": 1.871, "share_of_its_oxygens_on_Si": 0.25, "share_of_its_oxygens_on_Hf": 0.88}}, "Si_O_Si_bridges": 44, "oxygens_on_one_Si": 8, "O_O_bonds": 0}, "structure_from_the_learned_potentials": {"cell_angstrom": [10.5, 10.5, 29.0], "elements": "Si O O Si O O Si O O O O O O O O O O O Si Si O Si O O O O Si Si O O Si O O Si Si O Si O Si Si O O O O Si Si O O O O O O O Si Si O O O Si Si Si O O Si O O O Si O O O Si O O O O Hf O O O O Hf O O O O Hf O O O O O O Hf O Hf O O Hf O O O O Hf Hf Hf Hf Hf O Hf Hf Hf Hf O Hf Hf Hf O Hf O O O O Hf O Hf O O O O O O O O O O Hf O O Hf O Hf O O O O Mg O Ti O Mg Ti O Ti O Mg O Mg O O O O Ti O", "tags": "00100110100011011001000010011011101100100111100001101101110010010111010111121121111211222212122221221222112121112122112211122111221212221122211211111111111111111111", "positions_angstrom": [[9.808, 4.388, 6.294], [6.827, 3.411, 8.087], [9.401, 6.497, 12.404], [0.954, 9.727, 6.741], [6.502, 7.398, 5.745], [5.08, 6.936, 10.029], [3.041, 4.535, 9.509], [2.878, 5.903, 8.649], [8.571, 7.483, 10.096], [0.759, 0.532, 5.755], [5.803, 4.938, 6.297], [9.678, 7.114, 7.749], [5.754, 6.274, 12.384], [3.744, 1.339, 11.869], [9.866, 4.404, 7.908], [2.935, 8.184, 9.694], [9.126, 1.352, 12.354], [4.779, 7.23, 7.582], [6.358, 0.833, 6.729], [7.814, 1.59, 13.31], [8.28, 4.0, 5.899], [10.03, 7.358, 6.186], [0.396, 3.266, 5.801], [7.738, 0.859, 7.628], [6.254, 4.647, 10.361], [0.888, 8.255, 6.06], [6.811, 3.658, 6.491], [9.855, 6.882, 10.902], [2.273, 9.81, 11.557], [4.859, 0.7, 7.445], [0.001, 4.173, 9.395], [2.622, 7.434, 12.406], [5.007, 3.278, 12.804], [3.263, 0.778, 7.879], [5.828, 3.435, 9.374], [3.667, 4.989, 10.976], [3.914, 7.117, 8.925], [10.159, 9.804, 7.763], [5.248, 1.962, 11.89], [6.037, 6.415, 6.94], [4.265, 3.652, 8.906], [10.068, 4.43, 14.2], [5.814, 2.142, 10.358], [1.607, 3.797, 9.454], [5.189, 5.67, 11.012], [0.844, 1.93, 6.606], [7.196, 6.24, 8.099], [6.655, 10.052, 5.748], [10.175, 5.834, 5.619], [1.029, 1.459, 11.139], [10.398, 5.575, 10.169], [2.39, 1.992, 7.169], [0.542, 7.973, 10.904], [2.507, 0.789, 10.984], [7.415, 8.677, 6.142], [7.949, 0.883, 14.798], [9.696, 3.094, 10.306], [3.065, 0.873, 9.47], [9.21, 0.554, 8.275], [8.287, 7.394, 8.517], [9.914, 1.61, 10.946], [6.299, 2.237, 5.884], [8.869, 8.301, 5.498], [2.113, 8.297, 11.101], [10.222, 1.77, 7.805], [5.905, 4.938, 14.96], [6.414, 1.076, 12.627], [2.345, 7.011, 13.955], [7.6, 8.695, 7.784], [9.227, 0.559, 9.892], [2.43, 9.941, 7.409], [9.825, 6.013, 13.885], [1.241, 1.704, 15.507], [5.836, 7.015, 17.662], [6.376, 10.312, 19.904], [6.288, 9.005, 23.491], [8.201, 6.663, 19.244], [3.555, 5.888, 14.23], [2.79, 9.008, 23.493], [2.891, 3.491, 16.243], [0.927, 8.12, 17.855], [9.803, 4.085, 18.054], [0.682, 0.269, 17.668], [4.534, 6.602, 21.488], [4.548, 1.76, 15.385], [2.624, 5.707, 19.744], [4.533, 2.604, 23.065], [9.786, 6.566, 23.45], [1.036, 9.327, 21.68], [2.786, 3.753, 23.502], [8.258, 8.018, 17.694], [6.284, 1.311, 23.436], [6.84, 3.068, 16.404], [2.787, 10.442, 21.959], [1.029, 1.356, 21.48], [6.288, 10.442, 21.963], [4.532, 1.352, 21.479], [6.452, 5.585, 19.819], [9.788, 10.446, 21.966], [9.788, 9.01, 23.497], [0.827, 4.868, 16.787], [4.537, 9.325, 21.674], [8.037, 1.355, 21.483], [4.538, 7.858, 23.069], [2.629, 4.648, 17.94], [7.82, 1.208, 19.355], [1.034, 2.604, 23.07], [4.091, 3.666, 14.498], [6.281, 3.753, 23.492], [4.602, 0.074, 18.966], [4.376, 8.194, 16.777], [9.679, 9.307, 18.2], [8.039, 7.858, 23.07], [4.186, 8.541, 18.831], [6.285, 5.193, 21.969], [2.785, 5.194, 21.975], [4.628, 6.428, 19.208], [9.566, 3.009, 16.247], [1.037, 7.86, 23.075], [9.784, 1.314, 23.44], [8.494, 6.228, 14.835], [8.32, 3.068, 18.989], [9.642, 8.065, 19.763], [9.786, 5.196, 21.976], [8.04, 6.604, 21.488], [8.085, 4.133, 15.254], [8.179, 5.307, 17.457], [2.731, 0.018, 19.903], [8.037, 4.078, 21.682], [8.04, 9.327, 21.677], [5.741, 7.805, 15.18], [2.787, 6.565, 23.446], [9.748, 0.335, 19.757], [2.782, 1.311, 23.43], [1.036, 4.08, 21.688], [6.29, 6.563, 23.44], [6.512, 1.112, 16.386], [1.06, 3.204, 18.804], [4.532, 4.076, 21.677], [8.035, 2.607, 23.07], [9.784, 3.755, 23.502], [1.284, 1.251, 19.288], [9.834, 5.473, 19.612], [1.032, 6.607, 21.492], [2.186, 3.682, 13.886], [7.728, 3.174, 13.604], [9.792, 0.949, 16.01], [0.781, 6.676, 14.191], [1.356, 9.029, 16.362], [5.403, 10.049, 17.09], [7.35, 7.017, 16.347], [1.033, 3.58, 15.287], [3.175, 1.622, 18.125], [5.367, 6.402, 14.121], [10.224, 9.435, 15.853], [0.893, 7.008, 19.601], [2.638, 8.081, 15.139], [6.435, 3.853, 18.247], [8.281, 0.438, 17.483], [2.961, 10.023, 16.521], [3.299, 6.503, 17.359], [6.022, 1.729, 18.367], [2.938, 1.393, 16.344], [4.558, 4.477, 18.406]]}, "structure_after_r2SCAN": {"cell_angstrom": [10.5, 10.5, 29.0], "elements": "Si O O Si O O Si O O O O O O O O O O O Si Si O Si O O O O Si Si O O Si O O Si Si O Si O Si Si O O O O Si Si O O O O O O O Si Si O O O Si Si Si O O Si O O O Si O O O Si O O O O Hf O O O O Hf O O O O Hf O O O O O O Hf O Hf O O Hf O O O O Hf Hf Hf Hf Hf O Hf Hf Hf Hf O Hf Hf Hf O Hf O O O O Hf O Hf O O O O O O O O O O Hf O O Hf O Hf O O O O Mg O Ti O Mg Ti O Ti O Mg O Mg O O O O Ti O", "tags": "00100110100011011001000010011011101100100111100001101101110010010111010111121121111211222212122221221222112121112122112211122111221212221122211211111111111111111111", "positions_angstrom": [[9.808, 4.388, 6.294], [6.827, 3.411, 8.087], [9.483, 6.609, 12.372], [0.954, 9.727, 6.741], [6.502, 7.398, 5.745], [5.075, 6.926, 10.023], [3.044, 4.538, 9.511], [2.878, 5.903, 8.649], [8.58, 7.516, 10.086], [0.759, 0.532, 5.755], [5.803, 4.938, 6.297], [9.678, 7.114, 7.749], [5.827, 6.295, 12.333], [3.783, 1.353, 11.869], [9.866, 4.404, 7.908], [2.966, 8.231, 9.643], [9.181, 1.383, 12.331], [4.779, 7.23, 7.582], [6.358, 0.833, 6.729], [7.87, 1.652, 13.266], [8.28, 4.0, 5.899], [10.03, 7.358, 6.186], [0.396, 3.266, 5.801], [7.738, 0.859, 7.628], [6.264, 4.641, 10.344], [0.888, 8.255, 6.06], [6.811, 3.658, 6.491], [9.893, 6.934, 10.855], [2.294, 9.842, 11.535], [4.859, 0.7, 7.445], [0.008, 4.191, 9.39], [2.666, 7.464, 12.32], [5.077, 3.324, 12.73], [3.263, 0.778, 7.879], [5.829, 3.43, 9.366], [3.677, 4.992, 10.973], [3.914, 7.117, 8.925], [10.159, 9.804, 7.763], [5.291, 1.976, 11.867], [6.037, 6.415, 6.94], [4.265, 3.652, 8.906], [10.17, 4.52, 14.086], [5.831, 2.124, 10.326], [1.609, 3.808, 9.441], [5.204, 5.661, 11.002], [0.844, 1.93, 6.606], [7.196, 6.24, 8.099], [6.655, 10.052, 5.748], [10.175, 5.834, 5.619], [1.063, 1.493, 11.116], [10.397, 5.596, 10.151], [2.39, 1.992, 7.169], [0.583, 8.017, 10.793], [2.538, 0.823, 10.98], [7.415, 8.677, 6.142], [8.03, 0.963, 14.748], [9.706, 3.104, 10.284], [3.09, 0.888, 9.466], [9.21, 0.554, 8.275], [8.287, 7.394, 8.517], [9.948, 1.63, 10.923], [6.299, 2.237, 5.884], [8.869, 8.301, 5.498], [2.141, 8.341, 11.041], [10.222, 1.77, 7.805], [5.991, 5.055, 14.884], [6.469, 1.112, 12.604], [2.43, 7.108, 13.889], [7.6, 8.695, 7.784], [9.252, 0.564, 9.889], [2.43, 9.941, 7.409], [9.93, 6.109, 13.83], [1.359, 1.825, 15.414], [5.963, 7.15, 17.558], [6.525, 10.435, 19.795], [6.432, 9.153, 23.377], [8.339, 6.788, 19.132], [3.641, 5.997, 14.175], [2.934, 9.156, 23.379], [3.014, 3.605, 16.143], [1.027, 8.228, 17.727], [9.934, 4.209, 17.942], [0.814, 0.375, 17.554], [4.678, 6.75, 21.375], [4.678, 1.87, 15.309], [2.762, 5.828, 19.629], [4.676, 2.752, 22.951], [9.93, 6.714, 23.336], [1.18, 9.475, 21.566], [2.93, 3.901, 23.389], [8.397, 8.135, 17.58], [6.428, 1.46, 23.322], [6.958, 3.185, 16.316], [2.93, 10.59, 21.846], [1.172, 1.505, 21.366], [6.432, 10.591, 21.849], [4.676, 1.5, 21.365], [6.588, 5.713, 19.706], [9.931, 10.594, 21.852], [9.932, 9.158, 23.384], [0.949, 4.984, 16.656], [4.681, 9.473, 21.56], [8.18, 1.504, 21.37], [4.682, 8.007, 22.956], [2.76, 4.791, 17.823], [7.967, 1.338, 19.256], [1.178, 2.752, 22.956], [4.222, 3.778, 14.439], [6.425, 3.901, 23.379], [4.739, 0.199, 18.89], [4.494, 8.332, 16.682], [9.799, 9.428, 18.095], [8.183, 8.007, 22.956], [4.302, 8.658, 18.733], [6.428, 5.341, 21.855], [2.929, 5.342, 21.861], [4.76, 6.56, 19.099], [9.678, 3.118, 16.149], [1.181, 8.009, 22.961], [9.928, 1.462, 23.326], [8.605, 6.323, 14.776], [8.463, 3.187, 18.875], [9.77, 8.201, 19.664], [9.93, 5.344, 21.862], [8.184, 6.753, 21.374], [8.191, 4.229, 15.16], [8.303, 5.425, 17.356], [2.858, 0.146, 19.789], [8.181, 4.227, 21.569], [8.184, 9.475, 21.564], [5.863, 7.932, 15.088], [2.93, 6.714, 23.332], [9.897, 0.466, 19.649], [2.926, 1.459, 23.317], [1.179, 4.228, 21.574], [6.433, 6.711, 23.326], [6.621, 1.23, 16.322], [1.179, 3.312, 18.682], [4.676, 4.224, 21.564], [8.178, 2.755, 22.956], [9.928, 3.904, 23.388], [1.407, 1.37, 19.177], [9.979, 5.606, 19.492], [1.176, 6.755, 21.378], [2.323, 3.802, 13.788], [7.793, 3.242, 13.53], [9.908, 1.068, 15.906], [0.874, 6.778, 14.165], [1.461, 9.162, 16.249], [5.516, 10.171, 17.014], [7.468, 7.136, 16.249], [1.161, 3.69, 15.176], [3.309, 1.74, 18.022], [5.442, 6.526, 14.062], [10.344, 9.577, 15.712], [1.025, 7.151, 19.492], [2.756, 8.221, 15.018], [6.569, 3.986, 18.144], [8.405, 0.553, 17.393], [3.086, 10.14, 16.407], [3.416, 6.641, 17.237], [6.149, 1.857, 18.291], [3.06, 1.504, 16.252], [4.693, 4.618, 18.261]]}, "run_times": ["melt and quench of 2 cells with the learned potential PET-MAD, 64 runs (164 atoms): 3,174 to 5,339 s each on 4 vCPUs (AMD EPYC, Intel Xeon).", "r²SCAN relaxation, 128 runs (164 atoms): 105 to 850 s each on 16 vCPUs (AMD EPYC, Intel Xeon).", "HSE06 single point, 4 runs (164 atoms): 424 to 1,184 s each on 16 vCPUs (AMD EPYC, Intel Xeon)."]}